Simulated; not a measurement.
{"formula": "SrCa3N2I2", "space_group": "P3m1", "property": "refractive index and optical absorption", "method": {"name": "r²SCAN by independent particles, moved to HSE06's gap, without excitons, local fields, phonons or spin–orbit coupling", "program": "dft", "known_error": "In our tests on 54 crystals with direct gaps over 1.2 eV, it missed the refractive index measured below the gap by 3% on average, while Abbe numbers were about a quarter too high, and absorption near the edge was often only half the measured."}, "notes": ["If p, d or f levels of I form a band edge, spin–orbit coupling mixes them, which can brighten a weak or forbidden transition, though not one that parity forbids.", "The onsets share the error of HSE06's gap. In our tests on 150 semiconductors to which it gave 1 to 4 eV, HSE06 missed the measured gap by 0.3 eV on average, and was up to about 1 eV too narrow in ionic ones.", "The remaining notes are on the crystal's structure and ground state.", "The gap in r²SCAN is typically 20 to 30% too narrow, by our tests."], "caution": "Some of these results are doubtful; see the notes after them.", "values": {"refractive_index_at_long_wavelengths": 2.22, "electronic_permittivity": 4.95, "refractive_index_at_589_nm": 2.34, "refractive_index_at_589_nm_by_polarisation": {"across c": 2.32, "along c": 2.39}, "birefringence_at_long_wavelengths": 0.061, "birefringence_at_589_nm": 0.076, "abbe_number": 13, "onset_of_direct_absorption_at_1_per_μm_eV": 3.31, "onset_above_band_gap_eV": 0.08, "onset_of_direct_absorption_at_10_per_μm_eV": 3.68, "direct_absorption_at_589_nm_per_μm": 0, "efficiency_of_an_ideal_solar_cell_0.5_μm_thick_by_direct_absorption_percent": 2.1}, "structure": {"cell": {"a": 3.855, "c": 14.779}, "sites": [["Sr", "1a", 0, 0, 0], ["Ca", "1a", 0, 0, 0.3405], ["Ca", "1b", "1/3", "2/3", 0.5007], ["Ca", "1b", "1/3", "2/3", 0.8287], ["N", "1c", "2/3", "1/3", 0.4204], ["N", "1c", "2/3", "1/3", 0.9087], ["I", "1a", 0, 0, 0.6645], ["I", "1b", "1/3", "2/3", 0.1767]], "relaxed_in": "r²SCAN", "starting_structure": "a calculated one from the Open Quantum Materials Database"}, "ground_state": {"method": "r²SCAN", "program": "dft", "energy_above_hull_meV_per_atom": 10, "magnetic_order": "none"}, "notes_on_the_results": {"notes": ["Every transition is moved up by 0.64 eV, which makes the least direct gap 3.30 eV, as in HSE06. The band gap in HSE06 is 3.23 eV, and without phonons nothing is absorbed between the two.", "The transition across r²SCAN's least direct gap, at M, is weak: its Kane energy 2|p|²/m is 0.51 eV, as a mean over polarisations (0.68 across c and 0.18 along c). That is summed over the 2 transitions within about 0.03 eV of the lowest. The first transition at that point whose mean Kane energy is 1 eV or more lies 1.51 eV higher.", "The polarisations' onsets lie close together: their spread, from where one reaches 1 per μm to where all do, is 0.06 eV.", "Up to 10 eV, the mean ε₂, smoothed by 0.1 eV, has peaks of 6.2 at 4.6 eV, 5.4 at 5.4 eV, 6.5 at 7.1 eV and 7.9 at 8.0 eV.", "Spin–orbit coupling, which is left out, narrows the least direct gap by 0.15 eV, and may move the onsets by as much."]}, "run_times": {"this_property": ["HSE06 single point (8 atoms, 72 k-points): 18 s on 16 vCPUs (Intel Xeon).", "r²SCAN single point with independent-particle optics (8 atoms, 144 k-points, 98 bands, k·p interpolation between the k-points): 78 s on 4 vCPUs (Intel Xeon).", "r²SCAN single point with independent-particle optics (8 atoms, 144 k-points, 1 k-point for the optics, 37 empty bands): 36 s on 4 vCPUs (Intel Xeon).", "Together these used 12 vCPU-minutes."]}}